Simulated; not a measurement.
{"formula": "CsCdInTe3", "space_group": "C2/c", "property": "electric field gradients and quadrupole couplings", "method": {"name": "r²SCAN+rVV10", "program": "dft", "known_error": "In our tests on 74 crystals, 83 quadrupole couplings of various elements lay typically 10% from the measured ones, and within 25% four times in five, though small ones can be far off."}, "notes": ["The gradients are for atoms at rest. Vzz is the tensor's principal value of largest size. A coupling is the size of eQVzz/h, for the isotope's tabulated quadrupole moment Q (Stone, IAEA, INDC(NDS)-0833, 2021). A site's number counts its element's sites in the structure's order.", "Spin–orbit coupling is left out, which can move the gradients at and beside In and Te. In our tests it moved some heavy elements' by next to nothing, and Bi's in Bi₂Se₃ by over half.", "The remaining notes are on the crystal's structure and ground state.", "The gap in r²SCAN+rVV10 is typically 20 to 30% too narrow, by our tests.", "With spin–orbit coupling a gap in r²SCAN+rVV10 is usually too narrow, so it needn't be nearer the real one than the gap without."], "caution": "Some of these results are doubtful; see the notes after them.", "structure": {"cell": {"a": 12.591, "b": 12.591, "c": 24.51, "beta": 97.37}, "sites": [["Cs", "8f", 0.0814, 0.312, 0.0769], ["Cs", "8f", 0.1679, 0.0628, 0.4232], ["Cd", "4e", 0, 0.4394, 0.25], ["Cd", "4e", 0, 0.9353, 0.25], ["Cd", "8f", 0.2479, 0.3126, 0.75], ["In", "8f", 0.0321, 0.3127, 0.8785], ["In", "8f", 0.2181, 0.0626, 0.6218], ["Te", "8f", 0.0753, 0.1877, 0.5509], ["Te", "8f", 0.097, 0.0727, 0.1792], ["Te", "8f", 0.1179, 0.4482, 0.6791], ["Te", "8f", 0.1324, 0.3021, 0.3208], ["Te", "8f", 0.1532, 0.1771, 0.8209], ["Te", "8f", 0.1746, 0.4376, 0.9492]], "relaxed_in": "r²SCAN+rVV10", "starting_structure": "a measured one from the Crystallography Open Database"}, "values": {"sites": {"Cs1": {"Vzz_1e21_V_per_m2": 3.45, "asymmetry": 0.86, "isotope": "133Cs", "quadrupole_coupling_size_MHz": 0.286, "highest_NQR_line_MHz": 0.056}, "Cs2": {"Vzz_1e21_V_per_m2": 3.44, "asymmetry": 0.83, "isotope": "133Cs", "quadrupole_coupling_size_MHz": 0.285, "highest_NQR_line_MHz": 0.057}, "Cd1": {"Vzz_1e21_V_per_m2": -2.71, "asymmetry": 0.29}, "Cd2": {"Vzz_1e21_V_per_m2": -2.71, "asymmetry": 0.29}, "Cd3": {"Vzz_1e21_V_per_m2": -2.71, "asymmetry": 0.29}, "In1": {"Vzz_1e21_V_per_m2": -2.7, "asymmetry": 0.19, "Vzz_axis": "at 30° to its shortest bond (to Te)", "isotope": "115In", "quadrupole_coupling_size_MHz": 50.5, "highest_NQR_line_MHz": 8.39}, "In2": {"Vzz_1e21_V_per_m2": -3.45, "asymmetry": 0.31, "Vzz_axis": "at 30° to its shortest bond (to Te)", "isotope": "115In", "quadrupole_coupling_size_MHz": 64.4, "highest_NQR_line_MHz": 10.7}, "Te1": {"Vzz_1e21_V_per_m2": -36.4, "asymmetry": 0.6}, "Te2": {"Vzz_1e21_V_per_m2": 21.2, "asymmetry": 0.78}, "Te3": {"Vzz_1e21_V_per_m2": 20.0, "asymmetry": 0.74}, "Te4": {"Vzz_1e21_V_per_m2": 21.1, "asymmetry": 0.78}, "Te5": {"Vzz_1e21_V_per_m2": 20.0, "asymmetry": 0.74}, "Te6": {"Vzz_1e21_V_per_m2": -36.6, "asymmetry": 0.59}}}, "ground_state": {"method": "r²SCAN+rVV10", "program": "dft", "energy_above_hull_meV_per_atom": 0, "magnetic_order": "none"}, "notes_on_the_results": {"notes": ["By Löwdin's projections, In1's p orbital along the axis of Vzz holds 0.60 electrons, and the two across it 0.58 each on average; In2's p orbital along the axis of Vzz holds 0.61 electrons, and the two across it 0.58 each on average. These counts move charge from anions to cations, so they compare only between sites with like neighbours, and to about 0.03 electron. In our tests an imbalance of under 0.2 electron followed the gradient poorly.", "Where the asymmetry is near 1, Vzz's sign and axis say little.", "The remaining notes are on the crystal's structure and ground state.", "The ground state's band edges weren't searched for again with spin–orbit coupling, so its gap with that may be too wide."]}, "run_times": {"this_property": ["r²SCAN+rVV10 single point with electric field gradients (48 atoms, 24 k-points): 2.0 min on 16 vCPUs (Intel Xeon).", "r²SCAN+rVV10 single point (48 atoms, 24 k-points): 2.6 min on 16 vCPUs (Intel Xeon).", "Together these used 75 vCPU-minutes."]}}